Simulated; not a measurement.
{"formula": "BaCuPo2O7", "space_group": "Ama2", "property": "magnetic ground state among collinear orders", "method": {"name": "r²SCAN", "program": "dft", "known_error": "On insulators without a U in our tests, it told rightly whether a magnet has a net moment or is an antiferromagnet in 124 of 135, missed measured ordered moments by 0.4 μB on average, and gave an order to 9 of 22 that really have none."}, "notes": ["The moments are spins alone, and a site's is that within a sphere whose radius is about 0.4 of its atom's shortest bond.", "A label such as O4 counts that element's sites, in the structure's order.", "The values with spin–orbit coupling rest on a further run, with no atom moved and the spins started along c. All the others leave it out.", "Nearly all the compounds of Po from which the hull is built are copies of like elements' compounds, so a missing competing phase is likelier than usual.", "r²SCAN binds monovalent Cu in oxides too weakly against divalent Cu and the metal, by about 0.1 eV for each Cu atom in our test against measurement. So it makes Cu₂O unstable against CuO and Cu, though the real one is stable.", "Without spin–orbit coupling, the gap in r²SCAN of a compound of Pb, Bi or Po can be far wider than the real one, as it is in PbTe and Bi₂Te₃."], "caution": "Some of these results are doubtful; see the notes after them.", "structure": {"cell": {"a": 5.661, "b": 15.84, "c": 7.383}, "sites": [["Ba", "4b", 0.25, 0.2104, 0], ["Cu", "4b", 0.25, 0.1366, 0.4915], ["Po", "4b", 0.25, 0.421, 0.7383], ["Po", "4b", 0.25, 0.4288, 0.2467], ["O", "4a", 0, 0, 0.1081], ["O", "4b", 0.25, 0.356, 0.495], ["O", "4b", 0.25, 0.4882, 0.9734], ["O", "8c", 0.0085, 0.1603, 0.3159], ["O", "8c", 0.0152, 0.1473, 0.6833]], "relaxed_in": "r²SCAN", "starting_structure": "a guess, made by putting other elements into another crystal's structure, with its cell estimated from like compounds, by learned potentials and a fit to DFT's volumes"}, "values": {"magnetic_order": "antiferromagnetic", "kind_of_order_is_decided_in_this_method": true, "net_moment_μB_per_formula_unit": 0.0, "site_moments_μB": {"Cu": [0.62, -0.62], "O4": [0.07, -0.07], "O5": [0.06, -0.06]}, "with_spin_orbit": {"sizes_of_spin_moments_μB": {"Cu": 0.62}}, "without_it_on_the_same_k_points": {"sizes_of_spin_moments_μB": {"Cu": 0.62}}, "list_of_orders": [{"order": "spins opposed in half of the Cu–Cu pairs at 5.15 Å, half at 5.89 Å and none at 7.38 Å", "energy_meV_per_magnetic_atom": -22}, {"order": "the ground state's order (spins opposed in half of the Cu–Cu pairs at 5.15 Å, half at 5.89 Å and all at 7.38 Å)", "energy_meV_per_magnetic_atom": -22}, {"order": "spins opposed in all of the Cu–Cu pairs at 5.15 Å, half at 5.89 Å and all at 7.38 Å", "energy_meV_per_magnetic_atom": -5.1}, {"order": "spins opposed in none of the Cu–Cu pairs at 5.15 Å, half at 5.89 Å and all at 7.38 Å", "energy_meV_per_magnetic_atom": -5.0}, {"order": "parallel spins", "energy_meV_per_magnetic_atom": 0}]}, "ground_state": {"method": "r²SCAN", "program": "dft", "energy_above_hull_meV_per_atom": 43}, "notes_on_the_results": {"notes": ["By their coarse meshes of k-points, the list's energies can be several meV off.", "Spins are opposed in half of the Cu–Cu pairs at 5.17 Å and in all at 5.66 Å. The spins form (111) layers 1.0 to 3.3 Å apart, two up and two down.", "This is the lowest state found from nine collinear starts. The list's distances and energies, per Cu, are from rougher runs with fewer k-points, on the structure relaxed from parallel spins. With the two compared states relaxed and with the full k-points, this state lies 22 meV per Cu below parallel spins. The order that is lowest in the list has no final run to set against this one, so the pattern of the opposed spins is in doubt. The list leaves out further states, from −0.3 up.", "The ground state's band edges weren't searched for again with spin–orbit coupling, so its gap with that may be too wide."]}}